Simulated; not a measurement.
{"formula": "ScNbCo", "space_group": "C2/m", "property": "relaxed structure and formation energy", "method": {"name": "r²SCAN", "program": "dft", "known_error": "On alloys and other crystals with few anions or none in our tests, it missed measured formation enthalpies by 0.05 eV per atom and volumes by 1.5% on average. Its competing phases and elements may have used any of our builds. Put on one zero, their energies agreed within 0.13 meV per atom in nine of ten, but about one magnetic run in fifty ended in another state."}, "notes": ["A learned potential took the relaxation's first steps, and DFT finished it. No distortion of lower symmetry was looked for, except any that an order of spins or orbitals brings, so the crystal may be unstable against one.", "The hull is built from a list of measured and predicted phases of these elements, in the same method. Most of those were relaxed by a learned potential and then loosely by DFT, which in a few left the potential's cell as it was.", "In our tests the cohesive energies of 22 transition metals missed by 0.4 eV per atom on average, and a compound carries its elements' errors in proportion.", "The states at the Fermi level are averaged over about 0.1 eV.", "A label such as Sc1 counts that element's sites, in the structure's order.", "The formation energy is relative to hcp Sc (ferromagnetic in r²SCAN, unlike the real metal; the moments lower that metal by about 40 meV per Sc atom), bcc Nb and ferromagnetic fcc Co (lower in r²SCAN than its usual form).", "Our list of phases has no other structure of this formula, so none was compared.", "r²SCAN puts the magnetic metals Cr, Fe and Co too low in energy beside many of their compounds, so one that has been made can seem unstable, most of all where that element is among its competing phases. In our tests, the formation energies of CoSb, Co₂P, Zr₂Co, HfCo₂, FeGe, FeSi and Cr₃Si lay about 0.1 to 0.2 eV per atom above measured ones, but those of Pt's alloys with Cr or Fe (CrPt₃, FePt, FePt₃ and Fe₃Pt) lay about as far below."], "structure": {"cell": {"a": 10.224, "b": 4.107, "c": 9.869, "beta": 96.74}, "sites": [["Sc", "4i", 0.0817, 0, 0.15], ["Sc", "4i", 0.4134, 0, 0.3341], ["Nb", "4i", 0.1411, 0, 0.4567], ["Nb", "4i", 0.2173, 0, 0.8816], ["Co", "4i", 0.3037, 0, 0.654], ["Co", "4i", 0.3984, 0, 0.0545]], "relaxed_in": "r²SCAN", "before_relaxation": {"source": "a calculated one from the Alexandria database", "space_group": "C2/m", "cell": {"a": 10.232, "b": 4.143, "c": 9.926, "beta": 97.32}, "sites": [["Sc", "4i", 0.0838, 0, 0.1506], ["Sc", "4i", 0.4148, 0, 0.3356], ["Nb", "4i", 0.1389, 0, 0.4584], ["Nb", "4i", 0.2148, 0, 0.8815], ["Co", "4i", 0.3056, 0, 0.6561], ["Co", "4i", 0.3999, 0, 0.0558]]}}, "values": {"formation_energy_eV_per_atom": -0.087, "energy_above_hull_meV_per_atom": 110, "cohesive_energy_eV_per_atom": 5.15, "band_gap_eV": 0.0, "states_at_fermi_level_per_eV_per_atom": 0.73, "unenhanced_sommerfeld_coefficient_mJ_per_K2_per_mol_of_atoms": 1.72, "density_g_per_cm3": 6.35, "volume_Å3_per_atom": 17.15, "magnetic_order": "none", "dimensions_of_bonding": 3, "is_polar": false, "nearest_neighbours_Å": {"Nb–Co": 2.37, "Sc–Co": 2.74}, "neighbours": {"Sc1": "6 Co (2 at 2.86, 2 at 2.90 and 2 at 2.97 Å), 5 Nb at 2.95 to 3.13 Å and 4 Sc (1 at 3.22, 2 at 3.35 and 1 at 3.65 Å) [1 more Co at 3.48 Å]", "Sc2": "4 Co (1 at 2.74, 1 at 2.88 and 2 at 3.04 Å), 7 Nb at 3.01 to 3.23 Å and 4 Sc (2 at 3.35, 1 at 3.54 and 1 at 3.65 Å) [1 more Co at 3.47 Å]", "Nb1": "3 Co (1 at 2.41 and 2 at 2.42 Å), 6 Sc at 3.01 to 3.23 Å and 3 Nb (2 at 3.08 and 1 at 3.10 Å)", "Nb2": "4 Co (1 at 2.37, 2 at 2.49 and 1 at 2.51 Å), 6 Sc at 2.95 to 3.14 Å and 2 Nb at 3.12 Å", "Co1": "4 Nb (1 at 2.41, 2 at 2.42 and 1 at 2.51 Å) and 5 Sc (1 at 2.88, 2 at 2.97 and 2 at 3.04 Å)", "Co2": "3 Nb (1 at 2.37 and 2 at 2.49 Å), 1 Co at 2.45 Å and 5 Sc (1 at 2.74, 2 at 2.86 and 2 at 2.90 Å)"}, "lowest_mixture_of_other_formulas": [{"formula": "ScCo", "space_group": "Pm-3m", "share_of_atoms": 0.667, "formation_energy_eV_per_atom": -0.295, "structure_is_from": "the Materials Project"}, {"formula": "Nb", "share_of_atoms": 0.333}], "energy_above_that_mixture_meV_per_atom": 110}, "notes_on_the_results": {"notes": ["No lower state came from starting with parallel or opposed spins."]}, "run_times": {"relaxation_and_ground_state": ["The learned potential PET-OMat, first guess at the structure, which DFT may not use (12 atoms): 8 s on 4 vCPUs (AMD EPYC).", "r²SCAN single point (12 atoms, 48 k-points, spin-polarised): 23 s on 4 vCPUs (AMD EPYC).", "r²SCAN single point, 17 runs: from 8 s (12 atoms, 240 k-points, light settings) to 72 s (24 atoms, 120 k-points, spin-polarised, light settings) on 16 vCPUs (AMD EPYC), summing to 8.6 min.", "r²SCAN relaxation (12 atoms, 180 k-points, 8 steps): 19 s on 16 vCPUs (AMD EPYC).", "r²SCAN single point with band energies (12 atoms, 240 k-points, bands at 314 k-points): 21 s on 16 vCPUs (AMD EPYC).", "Together these used 2.5 vCPU-hours."]}}